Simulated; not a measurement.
{"title": "H(g) + SiH₃* → SiH₂* + H₂(g), at a surface C atom on otherwise H-covered 4H-SiC(000-1)", "sort": "abstraction by a radical", "process": "epitaxy on 4H-SiC from the vapour, or its doping, pretreatment or contamination", "equation": "H(g) + SiH₃* → SiH₂* + H₂(g)", "surface": "H-covered 4H-SiC(000-1): the face that ends in C. Each dangling bond bears H, except at the reacting site. The site is two neighbouring top atoms (C and C), of which the first bears SiH₃ and the second H. The step takes place at the first of those two atoms. In the equation, * marks a group on the surface.", "molecules": ["atomic hydrogen"], "series": [{"series": "abstraction by a radical, as the reaction changes (crystal: 4H-SiC; face: (000-1); cover of the other sites: H; other atom's group: H; at a surface C atom)", "what_changes": "the reaction", "here": "H(g) + SiH₃* → SiH₂* + H₂(g)"}, {"series": "abstraction by a radical, as the face changes (reaction: H(g) + SiH₃* → SiH₂* + H₂(g); crystal: 4H-SiC; cover of the other sites: H; other atom's group: H)", "what_changes": "the face", "here": "(000-1), at a surface C atom"}], "method": {"slab": "The slab has 8 atomic layers, and was built at the bulk's r²SCAN+rVV10 lattice constants. Its lowest two layers are held, as is the underside's ending of H. The top's reconstruction and cover were chosen, and weren't tested against others. For this record DFT relaxed all but the 36 held atoms of the slab's 123 (Si₄₉C₄₈H₂₆), in a periodic cell of 10.65 by 10.65 Å at 120° (0.98 nm²) that is 27.5 Å high. Any DFT that went into making the slab beforehand, as for its lattice constants, was done in our DFT code, another plane-wave PAW code.", "dft": "Plane-wave PAW DFT in VASP 6.6.1, with a cutoff of 500 eV, a 2×2 mesh of k-points shifted from Γ by 0.5 and 0.5 of a step, Gaussian smearing of 0.02 eV and a dipole correction. Each gas is one molecule in a box, at the same cutoff. The PAW datasets are VASP's C_GW_new, H_GW and Si, whose projectors are applied in real space on slabs. Structures were converged on r²SCAN+rVV10's own forces, to 0.03 eV/Å unless a doubt says otherwise, by our optimiser, in which a learned potential only chooses the next point. Each energy is then a single point from a fresh start, with its total moment held at a whole number. Where a closed shell on a slab had orbitals that polarise easily, or a narrow gap, a start with opposed moments was tried too, and a triplet if that won, if the gap was narrow or, in r²SCAN+rVV10, if one atom had filled and empty levels close together. A molecule with a small gap was tried at other total moments. Other methods began from r²SCAN+rVV10's moments, and on a slab kept an open shell's total. The lowest state is given, and that search can miss a lower one. The values in HSE06-D3(BJ), rev-vdW-DF2 and RPBE are such single points on r²SCAN+rVV10's structures, and not those methods' own minima or saddles. RPBE has no dispersion term, so can put a state that dispersion binds, as it does a large adsorbed molecule, far too high. Short launches in RPBE start each run, seed its spins, and print the charges of r²SCAN+rVV10's orbitals, which they then hold still. Their energies and forces, of which VASP can warn, aren't used.", "search": "Paths were searched with the potential PET-MAD (PET-MAD-S 1.6, learned from r²SCAN without spin), with D3(BJ) added. From 3 choices of reacting atoms it relaxed 100 poses with the bonds half made, tried to climb from 6 of them to saddles, and drove the bonds from 26 other starts, and found 2 paths, repeats included. One of the lowest paths was then tried in DFT. Each saddle has a negative curvature in DFT, and was followed down on both sides. A lower path, or another reaction altogether, may exist. Any barrier between the gas and the path's start wasn't searched for in DFT.", "clusters": "A value “on a cluster” is the slab's in HSE06-D3(BJ), plus the named method's less HSE06-D3(BJ)'s on CH7Si, which is cut from each structure around the reacting atoms, with H on its 3 cut bonds. A gas is its own cluster. Those runs are PySCF's, all-electron and scalar-relativistic (X2C), with density fitting and no counterpoise correction. The functionals are in x2c-TZVPPall with added diffuse functions, and the VV10 and rVV10 terms are evaluated on densities that were converged without them. CCSD(T) is on restricted Hartree–Fock orbitals in x2c-TZVPPall, with a frozen core, and without the empty natural orbitals that MP2 and HSE06 hardly fill. MP2 adds those orbitals and the step to x2c-QZVPPall with diffuse functions, without extrapolating. Whatever the cluster leaves out, such as most of a molecule's binding by dispersion, stays the hybrid's. As a test of the cut, the change from r²SCAN+rVV10 to HSE06-D3(BJ) in the reaction energy differs by 0.01 eV between cluster and slab, or 1% of that value. In six other cases, ωB97M-V's values on a cluster lay a mean 0.07 eV (6%) from its values on the whole slab in our DFT code, mostly binding more, and 0.19 eV (25%) for one adsorption.", "zero_point_terms": "They are harmonic, from the vibrations of 6 atoms at and around the reacting bonds, with all the others held. Each is for r²SCAN+rVV10's own states, and needn't suit a method whose value is between others. DFT's are from central differences of 0.03 Å, which soften the turning of an X–H, so that a free H₂'s or HF's reads up to about 200i cm⁻¹. "}, "known_errors": ["This sort of step missed our check against measurements. Against 3 measured activation energies for an H atom to take hydrogen from silicon or diamond, with zero-point terms added and the lowest of our mechanisms for each, r²SCAN+rVV10 was off by 0.15 eV on average (131% of their mean size), and too low in each. Most of that error is diamond's, as silicon has almost no barrier. These checks, and any counts of repeated searches, are from calculations in our DFT code, another code. On our DFT code's structures for 81 cases, VASP's barriers and energies differed from that code's by a mean 0.016 eV in r²SCAN+rVV10 (1.4% of their mean size), by 0.009 eV or less in HSE06-D3(BJ) and RPBE (under 1%), and by 0.031 eV in rev-vdW-DF2 (3%). In the 38 quickest of 64 cases that were repeated whole, r²SCAN+rVV10's values differed by a median 0.013 eV (1%). But three of those searches ended with another path or site, and had values up to fourfold, or 1.5 eV, apart.", "In 94 random steps of this kind, a second search with two to four times the tries found a path more than 0.1 eV lower, or one with no barrier, in 6, where barriers averaged 1.0 eV. Six slower ones hadn't ended, and neither search can find a mechanism that wasn't among its routes.", "In our DFT code, a finer k-mesh moved barriers and reaction energies by under 0.01 eV on average (under 1%), and by 0.17 eV at most.", "Energies are electronic ones, extrapolated to no smearing, with no zero-point, thermal or entropy terms and no spin–orbit coupling. They hold for this slab and coverage, and the slab's size wasn't varied for this case."], "doubts": ["Some of these results are doubtful; see the notes after them."], "reacting_bonds": {"site_and_mechanism": "the radical bonds to the H atom", "bonds_to_form": ["H124–H123"], "bonds_to_break": ["Si120–H123"]}, "outcome": "One saddle was found on the path. The path's largest rise is from the path's end to the products apart.", "values": [{"quantity": "barrier", "definition": "The energy of the saddle less that of the path's start.", "eV": {"r²SCAN+rVV10": 0.02, "CCSD(T) on a cluster": 0.03, "HSE06-D3(BJ)": 0.02, "rev-vdW-DF2": 0.01, "RPBE": 0.02, "ωB97M-V on a cluster": 0.03}, "agreement": "The slab's 3 methods with dispersion span 0.01 eV.", "zero_point_term_to_add_eV": {"r²SCAN+rVV10": -0.01}}, {"quantity": "saddle's energy from the gas", "definition": "The energy of the saddle less that of the reactants apart. It's negative where the saddle lies below the gas's level.", "eV": {"r²SCAN+rVV10": -0.08, "CCSD(T) on a cluster": -0.01, "HSE06-D3(BJ)": -0.03, "rev-vdW-DF2": -0.08, "RPBE": 0.08, "ωB97M-V on a cluster": 0.01}, "agreement": "The slab's 3 methods with dispersion agree on the sign, and span 0.05 eV. RPBE, without dispersion, has the opposite sign to r²SCAN+rVV10.", "zero_point_term_to_add_eV": {"r²SCAN+rVV10": 0.02}}, {"quantity": "reverse barrier", "definition": "The energy of the saddle less that of the path's end.", "eV": {"r²SCAN+rVV10": 0.69, "CCSD(T) on a cluster": 0.66, "HSE06-D3(BJ)": 0.65, "rev-vdW-DF2": 0.81, "RPBE": 0.88, "ωB97M-V on a cluster": 0.6}, "agreement": "The slab's 3 methods with dispersion span 0.16 eV, or 23% of r²SCAN+rVV10's value.", "zero_point_term_to_add_eV": {"r²SCAN+rVV10": -0.03}}, {"quantity": "largest rise", "definition": "Each method's own largest rise from one state to a later one, between the reactants and the products, among the states that it calculated. In r²SCAN+rVV10 it's from the path's end to the products apart.", "eV": {"r²SCAN+rVV10": 0.05, "CCSD(T) on a cluster": 0.06, "HSE06-D3(BJ)": 0.08, "rev-vdW-DF2": 0.06, "RPBE": 0.08, "ωB97M-V on a cluster": 0.05}, "agreement": "The slab's 3 methods with dispersion span 0.03 eV.", "zero_point_term_to_add_eV": {"r²SCAN+rVV10": -0.04}}, {"quantity": "adsorption energy", "definition": "The energy of the path's start less that of the reactants apart. It's negative where the gas binds, before it reacts. Only places near the reacting sites were searched.", "eV": {"r²SCAN+rVV10": -0.1, "CCSD(T) on a cluster": -0.03, "HSE06-D3(BJ)": -0.05, "rev-vdW-DF2": -0.09, "RPBE": 0.07, "ωB97M-V on a cluster": -0.02}, "agreement": "The slab's 3 methods with dispersion agree on the sign, and span 0.05 eV. RPBE, without dispersion, has the opposite sign to r²SCAN+rVV10.", "zero_point_term_to_add_eV": {"r²SCAN+rVV10": 0.03}}, {"quantity": "reaction energy", "definition": "The energy of the products apart less that of the reactants apart. It's negative where the step releases energy. The surface after was relaxed from this path's end, and may not be in its lowest form.", "eV": {"r²SCAN+rVV10": -0.72, "CCSD(T) on a cluster": -0.61, "HSE06-D3(BJ)": -0.6, "rev-vdW-DF2": -0.83, "RPBE": -0.8, "ωB97M-V on a cluster": -0.54}, "agreement": "The slab's 3 methods with dispersion agree on the sign, and span 0.23 eV, or 32% of r²SCAN+rVV10's value. RPBE, without dispersion, has the same sign as r²SCAN+rVV10.", "zero_point_term_to_add_eV": {"r²SCAN+rVV10": 0.01}}, {"quantity": "reaction energy before anything leaves", "definition": "The energy of the path's end less that of the reactants apart.", "eV": {"r²SCAN+rVV10": -0.77, "CCSD(T) on a cluster": -0.67, "HSE06-D3(BJ)": -0.68, "rev-vdW-DF2": -0.89, "RPBE": -0.79, "ωB97M-V on a cluster": -0.59}, "agreement": "The slab's 3 methods with dispersion agree on the sign, and span 0.21 eV, or 27% of r²SCAN+rVV10's value. RPBE, without dispersion, has the same sign as r²SCAN+rVV10.", "zero_point_term_to_add_eV": {"r²SCAN+rVV10": 0.04}}, {"quantity": "desorption energy of what leaves", "definition": "The energy of the products apart less that of the path's end. It includes the surface's relaxation afterwards, and no barrier to it was searched for.", "eV": {"r²SCAN+rVV10": 0.05, "CCSD(T) on a cluster": 0.06, "HSE06-D3(BJ)": 0.08, "rev-vdW-DF2": 0.06, "RPBE": -0.01, "ωB97M-V on a cluster": 0.05}, "agreement": "The slab's 3 methods with dispersion agree on the sign, and span 0.03 eV.", "zero_point_term_to_add_eV": {"r²SCAN+rVV10": -0.04}}], "notes": ["No rate is given, since the barrier or the vibrations that were calculated don't support one.", "HSE06-D3(BJ)'s exact exchange is on VASP's coarser grid (PRECFOCK = Fast). "], "states": {"about": "All of these are r²SCAN+rVV10's, unless a key names another method. An atom's number is its place in the cell, and a bonded neighbour is any atom within about 1.3 times the sum of the covalent radii, which at a saddle can be a mere contact. Energies count from the surface before the step, with any arriving gas far away. An imaginary wavenumber is from DFT's curvature along a direction that the optimiser's model gave, so its size is roughly a lower limit. Stiff vibrations are the harmonic ones above 1300 cm⁻¹, of the atoms around the reacting bonds alone. An atom's moment is that within its Voronoi cell. A slab's gap and edges are those of the whole thin slab at its k-points, surface states and underside included, so they aren't the material's own. Those points omit Γ, so they can overstate even the slab's gap, and serve only to compare states. Where a molecule has no bound empty level, its LUMO is a state of its box. The dipole is the whole cell's, and is positive where its positive end is on top. Bader's charges are from VASP's smooth valence density, in basins that critic2 found, and in tests lay up to 0.23 e from those of our DFT code (about 6% of Si's, and 10% of H's). ", "in_order": [{"state": "the surface before the step", "is": "a minimum", "lengths_Å": {"Si120–H123": 1.49}, "stiff_vibrations_per_cm": [2185, 2186, 2194], "bonded_neighbours_Å": {"Si120": "H121 1.49, H122 1.49, H123 1.49, C6 1.86", "H123": "Si120 1.49"}, "bader_charges_e": {"Si120": 2.64, "H123": -0.66}, "gap_eV": {"r²SCAN+rVV10": 3.24, "HSE06-D3(BJ)": 3.81}, "band_edges_from_the_vacuum_eV": {"r²SCAN+rVV10": {"highest_filled": -4.56, "lowest_empty": -1.32}, "HSE06-D3(BJ)": {"highest_filled": -4.96, "lowest_empty": -1.14}}, "dipole_e_Å": 0.91}, {"state": "the arriving gas", "is": "an atom of H", "bonded_neighbours_Å": {"H124": "none"}, "bader_charges_e": {"H124": 0.0}, "moments_muB": {"molecule": 1.0, "H124": 1.0}}, {"state": "the path's start", "is": "a minimum", "energy_eV": -0.1, "lengths_Å": {"H124–H123": 2.87, "Si120–H123": 1.49}, "stiff_vibrations_per_cm": [2177, 2178, 2187], "bonded_neighbours_Å": {"Si120": "H122 1.49, H123 1.49, H121 1.49, C6 1.86", "H123": "Si120 1.49", "H124": "none"}, "bader_charges_e": {"Si120": 2.64, "H123": -0.66, "H124": 0.0}, "moments_muB": {"cell": 1.0, "H124": 0.92}, "gap_eV": {"r²SCAN+rVV10": 1.52, "HSE06-D3(BJ)": 3.05}, "dipole_e_Å": 0.9}, {"state": "the saddle", "is": "a saddle", "energy_eV": -0.08, "lengths_Å": {"H124–H123": 2.29, "Si120–H123": 1.49}, "angles_deg": {"Si120–H123–H124": 132}, "stiff_vibrations_per_cm": [2158, 2187, 2193], "bonded_neighbours_Å": {"Si120": "H121 1.49, H122 1.49, H123 1.49, C6 1.86", "H123": "Si120 1.49", "H124": "none"}, "bader_charges_e": {"Si120": 2.63, "H123": -0.66, "H124": -0.01}, "moments_muB": {"cell": 1.0, "H124": 0.91}, "gap_eV": {"r²SCAN+rVV10": 1.61, "HSE06-D3(BJ)": 3.0}, "dipole_e_Å": 0.89}, {"state": "the path's end", "is": "a minimum", "energy_eV": -0.77, "lengths_Å": {"H124–H123": 0.75, "Si120–H123": 3.4}, "stiff_vibrations_per_cm": [2152, 2170, 4316], "bonded_neighbours_Å": {"Si120": "H121 1.49, H122 1.49, C6 1.86", "H123": "H124 0.75", "H124": "H123 0.75"}, "bader_charges_e": {"Si120": 1.97, "H123": -0.01, "H124": -0.01}, "moments_muB": {"cell": 1.0, "Si120": 0.6}, "gap_eV": {"r²SCAN+rVV10": 2.01, "HSE06-D3(BJ)": 2.56}, "dipole_e_Å": 0.89}, {"state": "the surface after the step", "is": "a minimum", "stiff_vibrations_per_cm": [2154, 2172], "bonded_neighbours_Å": {"Si120": "H122 1.49, H121 1.49, C6 1.86"}, "bader_charges_e": {"Si120": 1.96}, "moments_muB": {"cell": 1.0, "Si120": 0.63}, "gap_eV": {"r²SCAN+rVV10": 2.05, "HSE06-D3(BJ)": 2.57}, "band_edges_from_the_vacuum_eV": {"r²SCAN+rVV10": {"highest_filled": -4.59, "lowest_empty": -2.54}, "HSE06-D3(BJ)": {"highest_filled": -4.95, "lowest_empty": -2.38}}, "dipole_e_Å": 0.89}, {"state": "the leaving gas", "is": "a molecule of H₂", "lengths_Å": {"H124–H123": 0.74}, "stiff_vibrations_per_cm": [4381], "bonded_neighbours_Å": {"H123": "H124 0.74", "H124": "H123 0.74"}, "bader_charges_e": {"H123": 0.0, "H124": 0.0}, "homo_lumo_gap_eV": {"r²SCAN+rVV10": 10.86, "HSE06-D3(BJ)": 11.46}}]}, "structures": {"about": "Positions in Å of the reacting groups and the atoms that hold them, with the vacuum along +z. The slab is periodic in its plane, so two bonded atoms may be printed a cell apart. The minima and saddles are r²SCAN+rVV10's.", "the path's start": "C6 3.55 3.08 15.70; Si120 3.56 3.08 17.56; H121 2.19 3.06 18.14; H122 4.26 1.89 18.13; H123 4.24 4.27 18.13; H124 6.86 3.12 18.36", "the saddle": "C6 3.55 3.08 15.70; Si120 3.55 3.07 17.56; H121 2.34 3.72 18.14; H122 3.61 1.70 18.14; H123 4.72 3.80 18.14; H124 6.91 3.19 18.42", "the path's end": "C6 3.55 3.07 15.69; Si120 3.59 3.07 17.55; H121 2.98 4.28 18.17; H122 2.96 1.88 18.17; H123 6.73 3.18 18.84; H124 7.38 3.17 19.20"}, "notes_on_the_results": {"doubts": ["At the saddle none of the step's own bonds is clearly forming or breaking: each is either well beyond a bond's length or little changed by the unstable mode, in which H123 moves most. So it's either a very loose saddle or that of another motion on the way, such as a group's turning. Values that rest on it are this path's, and a better path may lie lower."]}, "run_times": ["relaxations with the learned potential PET-MAD and D3(BJ) (123 atoms): 32 s on 8 vCPUs (AMD EPYC).", "search for the step's paths with the learned potential PET-MAD and D3(BJ) (124 atoms): 3,194 s on 16 vCPUs (Intel Xeon).", "single points of a molecule or a capped cluster in HSE06-D3(BJ), ωB97M-V, r²SCAN+rVV10, in a triple-zeta basis, in PySCF, 7 runs (1 to 9 atoms): 4 to 64 s each on 8 vCPUs (Intel Xeon).", "CCSD(T) of a molecule or a capped cluster in a triple-zeta basis, with MP2 in a quadruple-zeta one, in PySCF, 7 runs (1 to 9 atoms): 3 to 36 s each on 8 vCPUs (Intel Xeon)."]}